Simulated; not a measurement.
{"material": "amorphous Si₇₃Ca₁₆Al₁₁ oxide", "nominal_atomic_percent": {"Al": 3.95, "Ca": 5.75, "O": 64.09, "Si": 26.21}, "how_its_cells_were_made": "The learned potential PET-MAD-S 1.6 cooled 6 melts of about 101 atoms (starting temperature 3900 to 4400 K) at 85 to 97 K/ps, with its pressure corrected to DFT's, to 45% of their starting temperature, and then to 300 K in a few ps. VASP, in r²SCAN+rVV10 without spin, then relaxed each glass's atoms and volume at 0 K. Springs kept the hot anions from pairing. So fast a quench leaves more disorder than a real glass has, and the composition may really crystallise or unmix.", "cell": "Number 5 of 6. One cell's values scatter about the glass's.", "atoms_in_the_cell": {"Al": 4, "Ca": 6, "O": 66, "Si": 27}, "structure": {"method": "A learned potential's quench, last relaxed in r²SCAN+rVV10 by our DFT code.", "cubic_cell_side_angstrom": 11.357, "positions_angstrom": {"Al": [[10.56, 9.97, 8.28], [10.58, 0.35, 10.65], [8.8, 0.94, 7.92], [1.34, 10.21, 1.29]], "Ca": [[6.28, 10.57, 1.0], [7.4, 4.55, 2.27], [6.08, 8.69, 9.13], [4.72, 5.84, 3.72], [4.54, 1.45, 3.25], [5.23, 5.97, 11.34]], "O": [[5.33, 0.99, 8.1], [2.68, 0.43, 9.4], [8.09, 7.19, 5.08], [9.92, 2.01, 7.1], [9.3, 0.84, 0.34], [7.55, 0.59, 6.67], [3.34, 7.45, 11.29], [0.62, 1.33, 10.8], [7.35, 9.67, 4.8], [3.46, 3.83, 3.38], [5.53, 2.17, 10.36], [9.83, 10.21, 6.71], [10.6, 8.05, 5.58], [7.71, 1.47, 9.15], [5.53, 4.03, 1.05], [11.13, 3.13, 4.97], [10.26, 3.34, 0.38], [2.98, 9.37, 4.35], [10.38, 5.57, 5.44], [9.98, 6.96, 3.25], [5.4, 8.06, 4.58], [1.16, 4.47, 10.83], [2.64, 0.57, 4.67], [7.67, 3.05, 0.28], [1.14, 10.83, 2.86], [5.26, 6.49, 9.1], [1.59, 8.49, 1.58], [7.93, 11.31, 2.81], [3.69, 4.71, 10.06], [2.61, 5.88, 1.93], [2.0, 3.27, 8.71], [1.2, 5.17, 3.99], [4.95, 0.79, 5.62], [3.08, 10.91, 7.06], [6.21, 2.89, 6.44], [6.14, 10.85, 10.14], [0.0, 10.19, 0.01], [11.02, 5.61, 1.27], [1.34, 4.5, 6.49], [6.58, 8.09, 0.09], [7.79, 8.82, 2.3], [8.85, 2.46, 2.4], [9.79, 9.83, 3.93], [6.56, 8.36, 7.02], [6.2, 6.5, 2.13], [3.99, 7.9, 2.5], [9.95, 0.08, 9.04], [2.57, 11.22, 0.59], [10.03, 8.8, 9.49], [0.68, 10.23, 5.33], [0.92, 10.03, 8.33], [1.16, 3.59, 1.91], [5.88, 1.41, 1.47], [10.31, 8.05, 0.73], [3.2, 9.2, 9.24], [9.41, 1.21, 4.6], [2.97, 2.31, 6.53], [3.78, 4.73, 7.41], [8.47, 6.42, 1.24], [2.89, 2.43, 11.1], [6.9, 2.09, 4.05], [5.03, 10.34, 2.94], [0.99, 7.94, 10.33], [2.66, 6.7, 8.76], [8.58, 3.55, 5.37], [6.42, 4.62, 4.33]], "Si": [[2.43, 3.69, 10.2], [4.41, 9.04, 3.62], [7.22, 7.52, 1.44], [2.51, 7.85, 9.88], [0.33, 4.62, 5.24], [9.7, 6.92, 4.86], [2.43, 10.49, 8.5], [3.95, 5.69, 8.72], [6.22, 0.97, 9.49], [2.52, 3.68, 7.24], [10.02, 6.78, 1.66], [9.79, 2.46, 5.59], [8.28, 1.39, 3.47], [3.38, 0.81, 6.11], [6.85, 8.28, 5.49], [6.04, 2.64, 0.45], [9.05, 2.35, 0.76], [6.99, 3.39, 5.13], [2.77, 7.45, 1.51], [0.21, 4.19, 0.74], [2.19, 0.98, 10.85], [6.11, 1.27, 6.72], [8.24, 9.85, 3.49], [10.97, 8.67, 10.77], [10.54, 9.65, 5.38], [2.14, 4.52, 2.82], [1.84, 10.54, 4.25]]}}, "density": {"method": "The volume that VASP's r²SCAN+rVV10 gave after the learned potential's quench.", "known_error": "It was 4% from the measured density (root mean square) in 45 oxide glasses and dense films.", "g_per_cm3": 2.45}, "thermal_conductivity": {"method": "Calculated by the harmonic theory of Allen and Feldman, in r²SCAN+rVV10 without spin, by our plane-wave PAW DFT code. That relaxed the cell's atoms again at its volume, to 0.003 eV/Å, and found its force constants by perturbation theory, at 500 eV and Γ. They were interpolated to 4×4×4 wavevectors, with the long-ranged forces of the Born charges. A mode's diffusivity sums its couplings to the others by the heat flux, and we gave that sum's delta function a Gaussian's standard deviation of 1.4 meV, which is four spacings of the lower half of the modes. The modes have Bose–Einstein statistics, and the structure is frozen at every temperature. Anharmonicity, the long free paths of sound waves, any electrons' heat and a film's interfaces are left out.", "known_error": "It usually reads low, and it failed its check on films. For about 55 bulk oxide glasses at room temperature, it gave a median 0.8 of the measured value, and 0.65 to 1.1 for eight in ten. About a quarter of those were measured as diffusivities, which we multiplied by our own heat capacities. For 19 oxide and nitride films the median was 0.8 too, but that range was 0.5 to 1.6, and it predicted the changes between one laboratory's films no better than assuming none. In–Zn and In–Ga–Zn oxides read 0.45 to 0.75, and no oxide of Hf or Zr could be checked. Other temperatures are nearly unchecked, and the cold values can be much lower still, as Si₃N₄'s was at 100 K.", "at_300_k_w_per_m_k": 0.861, "along_x_y_and_z_at_300_k_w_per_m_k": [0.781, 0.852, 0.95], "by_temperature_w_per_m_k": {"100 K": 0.435, "150 K": 0.603, "200 K": 0.718, "250 K": 0.8, "300 K": 0.861, "400 K": 0.944, "500 K": 0.997, "600 K": 1.03}}, "dielectric_response": {"method": "Perturbation theory in r²SCAN+rVV10 by our DFT code, on a shifted 2×2×2 mesh, with the ions' part from the harmonic modes at Γ. One soft mode can dominate that part in a cell.", "known_error": "These weren't themselves checked against measurements. In 356 oxide cells both constants were a median 2% above those of a method in VASP, whose static constant erred by about 25% against measured oxides. That one was 1.6 to 1.8 times too high for five of nine films with much La or Zr, and only 0.4 to 0.6 of the four highest measured constants, those of Nb₂O₅, SrTa₂O₆, LaLuO₃ and a bismuth borate.", "electronic_dielectric_constant": 2.34, "static_dielectric_constant": 5.38, "mean_born_charges_e": {"Al": 2.63, "Ca": 2.33, "O": -1.66, "Si": 3.16}}, "run_times": ["r²SCAN+rVV10 relaxation, perturbation theory with a field and Allen–Feldman sums in our DFT code (103 atoms): 506 s on 16 vCPUs (Intel Xeon)."]}